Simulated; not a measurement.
{"formula": "NbFe4Ga", "space_group": "F-43m", "property": "magnetic moments under pressure", "method": {"name": "r²SCAN, from cells of slightly less and more volume with the shape and atoms relaxed, at 0 K", "program": "dft", "known_error": "In our tests of r²SCAN on three strongly magnetic metals, the net moment's fall with pressure was within 12% of the measured one in two of them, but three times too small in YFe₂, and in 29 crystals whose d ln m/d ln V was 1 or more, another meta-GGA found no magnetic order in half, and typically differed by a factor of two in the rest."}, "notes": ["The remaining notes are on the crystal's structure and ground state.", "r²SCAN puts the magnetic metals Cr, Fe and Co too low in energy beside many of their compounds, so one that has been made can seem unstable, most of all where that element is among its competing phases.", "r²SCAN can give a metal moments that are too large, or that the real one lacks, and can choose the wrong order."], "structure": {"cell": {"a": 6.795}, "sites": [["Nb", "4a", 0, 0, 0], ["Fe", "16e", 0.6245, 0.6245, 0.6245], ["Ga", "4c", 0.25, 0.25, 0.25]], "relaxed_in": "r²SCAN", "starting_structure": "a calculated one from the Alexandria database"}, "values": {"log_moment_slope_with_log_volume": 1.37, "hydrostatic_bulk_modulus_GPa": 156}, "ground_state": {"method": "r²SCAN", "program": "dft", "energy_above_hull_meV_per_atom": 98, "magnetic_order": "ferrimagnetic"}, "notes_on_the_results": {"notes": ["With 2% less and more volume (steps of 0.02 in ln V), and the shape and atoms relaxed, in the same magnetic order, the pressure changes by +3.20 and −3.03 GPa, which is a bulk modulus of 156 GPa.", "The integral of the spin density's size, which is 1.94 μB per atom, changes by −2.91% when squeezed and by +2.57% when stretched, so d ln m/d ln V is 1.37. The net moment changes by −0.122 and +0.087 μB per formula unit."]}, "run_times": {"this_property": ["r²SCAN relaxation in a fixed cell, 3 runs (6 atoms, 10×10×10 k-mesh, spin-polarised): from 7 s (1 step) to 11 s (3 steps) on 16 vCPUs, summing to 27 s."]}}